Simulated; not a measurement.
{"formula": "CaSiO3", "space_group": "C2/c", "property": "vacancy", "of": {"defect": "O vacancy", "site": ["O", "8f", 0.1116, 0.3061, 0.7477], "charge": 0}, "method": {"name": "r²SCAN supercell, relaxed in a fixed cell", "program": "dft", "known_error": "In 25 pure metals the vacancy's energy was 0.3 eV from the measured one on average and up to 1.1 eV off, and O's in twelve oxides 0.8 eV and up to 1.9; no alloy or metallic compound was checked, and of magnetic compounds only two oxides, whose O vacancies were 0.3 and 0.9 eV too high."}, "notes": ["It is in a supercell of 90 atoms that repeats every 10.5 Å.", "In the compound the chemical potential of O is at most its element's, and wherever it is lower, the vacancy costs less by as much.", "Only the neutral defect was calculated, though in a crystal with a gap a charged one may cost less.", "An element's sites are numbered in the order in which the structure lists them.", "The remaining notes are on the crystal's structure and ground state.", "A real form can lie above another if it is made at high pressure or temperature. DFT can also misrank two forms, as r²SCAN puts rutile above anatase, and hcp Co above bcc.", "The gap in r²SCAN is typically 20 to 30% too narrow, by our tests."], "caution": "The crystal's structure or ground state is in some doubt; see the notes after the results.", "structure": {"cell": {"a": 11.806, "b": 6.846, "c": 10.513, "beta": 111.26}, "sites": [["Ca", "4c", 0.25, 0.25, 0], ["Ca", "8f", 0.0869, 0.2407, 0.499], ["Si", "4e", 0, 0.8407, 0.25], ["Si", "8f", 0.1281, 0.4528, 0.2447], ["O", "4e", 0, 0.3581, 0.25], ["O", "8f", 0.0499, 0.0558, 0.8948], ["O", "8f", 0.1116, 0.3061, 0.7477], ["O", "8f", 0.1277, 0.4043, 0.096], ["O", "8f", 0.2293, 0.3989, 0.3876]], "relaxed_in": "r²SCAN", "starting_structure": "a measured one from the Crystallography Open Database"}, "values": {"formation_energy_with_its_atom_put_in_its_element_eV": 5.59, "the_same_with_no_atom_moved_eV": 6.56, "element_as": "O₂ molecules", "change_of_net_moment_muB": 0.0}, "ground_state": {"method": "r²SCAN", "program": "dft", "energy_above_hull_meV_per_atom": 17, "magnetic_order": "none"}, "notes_on_the_results": {"notes": ["Of the sites that DFT relaxed, the cheapest is O3.", "Relaxing moves the nearest atoms: 2 Si by 0.30 Å inwards. The distances that shorten by 0.4 Å or more, to under 3.6 Å, are 1 Si–Si from 3.07 to 2.46 Å and 4 O–Si from 3.96 to 3.45 Å.", "The crystal's gap in r²SCAN is 5.45 eV, and the vacancy leaves 2.0 electrons in it, about 1.0 eV above the valence band.", "A learned potential (PET-OMat) gave DFT its first guesses, and found no other low minimum by pushing the atoms around this vacancy. From the undistorted crystal, DFT reached the same energy. Also relaxed: O1, 0.05 eV higher (its largest move is Si's 0.30 Å, its shortest new contact is Si–Si at 2.47 Å and its highest filled level lies about 1.0 eV above the valence band); O2, 0.11 eV higher (its largest move is Si's 0.25 Å and its highest filled level lies about 1.9 eV above the valence band); O5, 0.12 eV higher (its largest move is Si's 0.23 Å and its highest filled level lies about 2.0 eV above the valence band); O4, 0.28 eV higher.", "The remaining notes are on the crystal's structure and ground state.", "The crystal lies 17 meV per atom above another structure of this formula, a measured one (COD 9005777) in space group P-1."]}, "run_times": {"this_property": ["The learned potential PET-OMat, relaxations of a supercell with a vacancy (89 atoms, 5 defect positions): 3.3 min on 16 vCPUs (AMD EPYC).", "r²SCAN relaxation in a fixed cell, 8 runs (5 k-points): from 18 s (89 atoms, 6 steps) to 30 s (89 atoms, 8 steps) on 16 vCPUs (AMD EPYC), summing to 3.5 min.", "r²SCAN single point, 24 runs: from 8 s (30 atoms, 60 k-points) to 50 s (89 atoms, 20 k-points) on 16 vCPUs (AMD EPYC), summing to 11 min.", "r²SCAN single point (30 atoms, 15 k-points): 10 s on 4 vCPUs (AMD EPYC).", "Together these used 4.7 vCPU-hours.", "Its runs, timed or not, include those on the perfect crystal, but not any shared ones behind its element's energy."]}}